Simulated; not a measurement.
{"material": "amorphous Hf₈₁Y₁₉ oxide", "family": "amorphous high-κ oxides", "design": {"base": "Hf", "second": "Y", "second_percent": 19, "third": null, "third_percent": 0, "fourth": null, "fourth_percent": 0, "nitrogen": 0}, "nominal_atomic_percent": {"Hf": 27.88, "O": 65.58, "Y": 6.54}, "method": "One cell of this glass, which learned potentials quenched from the melt and DFT then relaxed. One cell's values scatter about the glass's. Springs kept the hot anions from pairing. So fast a quench leaves more disorder than a real glass has, and the composition may really crystallise or unmix. VASP then calculated the cells in r²SCAN+rVV10 at one k-point, without spin. A cell counts as relaxed if no force is over 0.15 eV/Å. A learned potential proposes how the ions follow a strain or a field, and directions in which it slides are pinned. That can leave one cell's modulus a fifth too high. The moduli are Voigt's averages, an upper bound. Neighbours are counted within 1.32 times the cation's usual distance to its three nearest anions, and their means are over the cations. The mean bond length averages each kind of bond's median. The formation energy is from the elements' crystals and molecules, whose runs had their own cutoff and k-meshes, with no correction. The electrons' responses are plain r²SCAN's. The spectrum is of independent electrons on a finer mesh, with the empty bands raised by HSE06's shift. Tauc's line is fitted where α is 30,000 to 200,000 per cm, and no gap is given where it ends well below the cells' lowest transitions. The index is at 633 nm, from ε∞ in a finite field, with that spectrum's dispersion.", "check_against_measurements": {"summary": "Against measurements on dense films and bulk glasses of oxides and oxynitrides, this method's mean error, and its root-mean-square error in a change, were: density 1% low and 5% (45 cases); Young's modulus 18% low and 21% (29 cases); index 1% high and 3% (34 cases); dielectric constant κ 3% low and 37% (76 cases); Tauc gap 13% low and 23% (31 cases, and 1 with no value). Over amorphous materials of all sorts, they were 1% high and 2% for 50 bond lengths, and 1% high and 13% for 53 coordination numbers. No formation energy or thermal conductivity was compared.", "properties": {"density": {"bar": "met", "least_change_taken_as_resolved": "12%"}, "Young's modulus": {"bar": "missed, with an error in a change of 21% (23% among films), against a bar of 11% and 64% for predicting no change", "least_change_taken_as_resolved": "26%"}, "refractive index": {"bar": "missed, with an error in a change of 4.1% among films, against a bar of 3.5% and 19% for predicting no change", "least_change_taken_as_resolved": "7%"}, "dielectric constant κ": {"bar": "missed, with an error in a change of 37% (45% among films), against a bar of 15% and 90% for predicting no change", "least_change_taken_as_resolved": "57%"}, "Tauc gap": {"bar": "missed, with an error in a change of 23%, against a bar of 9% and 39% for predicting no change", "least_change_taken_as_resolved": "26%"}, "mean bond length": {"bar": "missed, with an error in a change of 2.7% among films, against a bar of 2% and 22% for predicting no change", "least_change_taken_as_resolved": "4%"}, "mean coordination number": {"bar": "missed, with an error in a change of 13% (15% among films), against a bar of 10% and 69% for predicting no change", "least_change_taken_as_resolved": "17%"}}}, "atoms_in_the_cell": {"Hf": 27, "O": 63, "Y": 6}, "density_g_per_cm3": 8.72, "youngs_modulus_gpa": 159.775, "mean_coordination": 6.455, "mean_bond_length_angstrom": 2.151, "formation_energy_ev_per_atom": -3.761, "static_dielectric_constant": 19.521, "refractive_index": 2.076, "tauc_gap_ev": 5.394, "bulk_modulus_gpa": 142.482, "shear_modulus_gpa": 60.839, "electronic_dielectric_constant": 4.185, "hse06_gap_between_levels_at_gamma_ev": 5.178, "failures": [], "structure_from_the_learned_potential": {"cubic_cell_side_angstrom": 10.676, "positions_angstrom": {"Hf": [[9.358, 3.101, 1.15], [4.938, 2.855, 5.828], [5.139, 8.553, 8.21], [2.052, 7.656, 2.632], [2.481, 0.355, 3.963], [2.405, 2.094, 1.158], [7.408, 2.881, 8.69], [5.836, 2.245, 0.458], [2.001, 8.194, 9.383], [1.43, 4.768, 0.196], [10.62, 0.669, 5.831], [7.404, 0.688, 3.285], [4.031, 5.95, 5.532], [6.562, 7.027, 0.266], [3.228, 0.416, 7.191], [0.027, 10.131, 0.819], [4.702, 5.269, 9.011], [9.799, 5.965, 9.017], [0.034, 1.326, 9.025], [9.837, 9.188, 3.818], [2.122, 3.513, 7.723], [6.974, 6.142, 6.75], [6.66, 7.796, 3.315], [9.221, 8.913, 7.896], [9.583, 4.047, 6.477], [0.519, 7.118, 6.051], [7.56, 10.091, 0.237]], "O": [[5.082, 5.686, 0.209], [1.473, 2.619, 9.829], [8.696, 7.568, 3.683], [6.393, 1.865, 4.558], [7.261, 9.044, 7.598], [5.336, 4.789, 7.018], [1.241, 1.632, 7.368], [2.759, 4.749, 9.149], [3.817, 1.226, 5.297], [6.582, 9.625, 4.15], [0.86, 7.945, 4.217], [6.497, 2.131, 7.067], [2.476, 8.349, 0.671], [9.432, 4.564, 2.691], [9.158, 9.381, 9.944], [3.233, 9.4, 3.105], [7.723, 3.25, 0.043], [10.092, 4.529, 10.476], [5.752, 3.33, 2.041], [8.77, 0.217, 4.839], [5.905, 8.985, 10.21], [3.341, 9.683, 8.738], [0.689, 3.203, 1.585], [9.631, 0.165, 7.565], [10.459, 2.654, 5.287], [7.028, 1.01, 9.737], [9.37, 2.562, 8.053], [8.937, 6.877, 7.192], [6.287, 6.691, 8.789], [0.889, 10.182, 9.628], [3.102, 4.037, 1.122], [2.412, 6.868, 6.33], [3.241, 6.336, 3.67], [6.251, 6.463, 4.747], [9.859, 1.284, 0.202], [8.305, 2.322, 2.649], [10.653, 5.361, 5.235], [10.062, 8.975, 5.908], [0.073, 8.453, 1.957], [7.037, 5.919, 2.095], [4.962, 10.136, 6.909], [0.468, 0.171, 3.899], [6.271, 0.38, 1.586], [5.124, 7.332, 6.638], [4.971, 4.284, 4.402], [5.517, 3.429, 9.469], [3.697, 7.205, 8.978], [8.513, 6.667, 10.369], [8.151, 4.745, 8.138], [1.15, 5.86, 2.013], [7.573, 8.38, 1.435], [2.469, 2.231, 3.196], [7.876, 4.591, 5.62], [0.352, 4.763, 7.764], [4.067, 1.216, 0.441], [3.774, 2.296, 7.651], [1.849, 10.392, 5.883], [1.693, 0.247, 1.549], [5.117, 7.722, 1.935], [2.917, 4.176, 6.009], [8.962, 10.354, 2.082], [0.854, 6.56, 10.118], [0.336, 7.792, 8.116]], "Y": [[6.889, 0.108, 6.235], [7.281, 4.117, 3.551], [4.594, 5.178, 2.253], [9.405, 6.555, 1.78], [4.212, 9.67, 1.08], [0.862, 4.059, 3.639]]}}, "structure_relaxed_by_dft": {"cubic_cell_side_angstrom": 10.66, "positions_angstrom": {"Hf": [[9.354, 3.104, 1.155], [4.934, 2.855, 5.824], [5.13, 8.546, 8.199], [2.049, 7.649, 2.635], [2.478, 0.351, 3.948], [2.394, 2.09, 1.131], [7.404, 2.888, 8.683], [5.83, 2.231, 0.454], [1.994, 8.181, 9.362], [1.425, 4.769, 0.198], [10.603, 0.659, 5.821], [7.389, 0.7, 3.288], [4.019, 5.94, 5.525], [6.549, 7.007, 0.256], [3.222, 0.423, 7.175], [0.035, 10.113, 0.821], [4.686, 5.263, 9.0], [9.788, 5.956, 8.994], [0.025, 1.319, 9.009], [9.81, 9.175, 3.815], [2.112, 3.503, 7.71], [6.959, 6.137, 6.744], [6.643, 7.789, 3.306], [9.207, 8.9, 7.886], [9.566, 4.042, 6.456], [0.499, 7.109, 6.04], [7.558, 10.068, 0.259]], "O": [[5.052, 5.688, 0.213], [1.471, 2.607, 9.814], [8.677, 7.553, 3.678], [6.375, 1.868, 4.56], [7.244, 9.0, 7.581], [5.316, 4.78, 7.0], [1.242, 1.615, 7.362], [2.748, 4.739, 9.131], [3.809, 1.22, 5.291], [6.579, 9.612, 4.151], [0.852, 7.931, 4.215], [6.493, 2.129, 7.065], [2.454, 8.328, 0.666], [9.422, 4.563, 2.688], [9.154, 9.368, 9.932], [3.228, 9.378, 3.098], [7.716, 3.242, 0.047], [10.074, 4.529, 10.464], [5.755, 3.314, 2.04], [8.757, 0.226, 4.824], [5.908, 8.963, 10.19], [3.335, 9.674, 8.724], [0.693, 3.202, 1.584], [9.594, 0.172, 7.555], [10.452, 2.646, 5.283], [7.035, 1.012, 9.732], [9.365, 2.564, 8.042], [8.935, 6.862, 7.162], [6.277, 6.665, 8.774], [0.887, 10.159, 9.606], [3.099, 4.022, 1.116], [2.39, 6.846, 6.33], [3.236, 6.326, 3.66], [6.233, 6.466, 4.746], [9.859, 1.284, 0.213], [8.297, 2.32, 2.647], [10.631, 5.348, 5.226], [10.04, 8.977, 5.905], [0.072, 8.443, 1.966], [7.021, 5.912, 2.09], [4.961, 10.124, 6.904], [0.465, 0.156, 3.886], [6.258, 0.378, 1.586], [5.1, 7.312, 6.64], [4.967, 4.287, 4.395], [5.517, 3.433, 9.456], [3.695, 7.199, 8.975], [8.502, 6.66, 10.34], [8.143, 4.743, 8.121], [1.15, 5.857, 2.006], [7.577, 8.349, 1.434], [2.462, 2.222, 3.184], [7.85, 4.584, 5.617], [0.351, 4.746, 7.755], [4.063, 1.207, 0.433], [3.771, 2.3, 7.646], [1.841, 10.37, 5.87], [1.711, 0.235, 1.553], [5.112, 7.729, 1.92], [2.897, 4.155, 5.982], [8.94, 10.341, 2.069], [0.854, 6.554, 10.096], [0.329, 7.783, 8.097]], "Y": [[6.886, 0.109, 6.233], [7.279, 4.127, 3.545], [4.585, 5.148, 2.255], [9.393, 6.55, 1.766], [4.196, 9.655, 1.06], [0.895, 4.062, 3.639]]}}, "run_times": ["melt and quench on the learned potential PET-MAD-S 1.6 (with VASP's single points, to correct its pressure), 6 runs (96 to 104 atoms): 6,153 to 17,915 s each on 4 vCPUs (AMD EPYC, Intel Xeon).", "r²SCAN+rVV10 relaxation in VASP, 6 runs (96 to 104 atoms): 357 to 714 s each on 16 vCPUs (AMD EPYC, Intel Xeon).", "r²SCAN response to a field in VASP, 4 runs (96 to 104 atoms): 1,044 to 2,310 s each on 16 vCPUs (AMD EPYC, Intel Xeon).", "r²SCAN+rVV10 force constants in VASP, 4 runs (96 to 104 atoms): 760 to 1,055 s each on 16 vCPUs (AMD EPYC).", "r²SCAN+rVV10 elastic constants in VASP, 6 runs (96 to 104 atoms): 759 to 1,821 s each on 16 vCPUs (AMD EPYC, Intel Xeon).", "HSE06 levels in VASP, 4 runs (96 to 104 atoms): 286 to 455 s each on 16 vCPUs (AMD EPYC, Intel Xeon).", "r²SCAN optical spectrum in VASP, 4 runs (96 to 104 atoms): 662 to 1,028 s each on 16 vCPUs (AMD EPYC, Intel Xeon)."]}